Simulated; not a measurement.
{"conductor": "RuAl (CsCl type)", "boundary": "Σ9 (552)/(-1-12)[1-10] asymmetric tilt boundary", "disorientation_deg": 38.9, "series": ["The resistance of grain boundaries in RuAl (CsCl type): the misorientation of the (114) twin, on other planes through [1-10]", "The resistance of the Σ9 (552)/(-1-12)[1-10] asymmetric tilt boundary in cubic conductors"], "method": "Landauer transmission at zero bias between two semi-infinite perfect crystals, from plane-wave PAW DFT in our DFT code, in r²SCAN, PBEsol and LDA, all on one structure. The junction's potential comes from a slab of 236 atoms, with about 15 Å or more of each crystal, k-points that span 57 Å or more, Fermi–Dirac occupations at 300 K and no search for lower electronic states. Each crystal's potential comes from a bulk run of its own. The plane waves fade out smoothly around 450 eV in r²SCAN, 360 eV in PBEsol and 450 eV in LDA. The conductance per area, G, is averaged over the electrons' energies at 300 K, with the atoms at rest, and is summed over 227 inequivalent k-points in r²SCAN, which the program refined. With G₁ and G₂ the perfect crystals' ballistic conductances, the specific resistance is 1/G − (1/G₁ + 1/G₂)/2, a formula that takes the arriving electrons' directions to be randomised. G is both spins' sum, as if they mixed freely in the crystals. 1 fΩ m² is 10⁻¹⁵ Ω m². In r²SCAN, PBEsol and LDA we left out the program's second self-consistent run, at 300 K and on refined k-points.", "structure_found_by": "The clean boundary is flat, ordered and at 0 K. 2,215 trials on interatomic potentials, ranked by the learned potential PET-MAD, proposed its forms, at the crystal's own composition. r²SCAN relaxed the best in a periodic bicrystal, whose boundaries are about 13 Å apart, and this is the lowest that ended soundly, or the simplest that ties with it. It was then set between two perfect crystals at r²SCAN's lattice, which were held at the offset of that bicrystal's grains, and r²SCAN relaxed the 19 Å between them again, in a slab with about 7 Å or more of each.", "tests": "On 15 ordered grain boundaries in 11 conductors, 25 Å of each crystal in the slab changed the resistance by at most 0.5%. Relaxing a region about 10 Å thicker around each of those boundaries changed its resistance by at most 2%. As a second code, SIESTA with TBtrans repeated 200 of our smaller ordered boundaries in PBEsol, on the same structures and by the same formula. Of those, 95 had a guest, and 183 were drawn at random. It gave no result on 2 more. Our DFT code's whole resistance differed from SIESTA's by a median 1.3%, and by at most 20%.", "lab_check": "We found no usable measurement of the resistance of a boundary or fault in such a compound. On elemental metals' clean boundaries this method missed its lab check, as in earlier studies, since real polycrystals resisted up to several times as much.", "doubts": ["Some of these results are doubtful; see the notes after them."], "results": {"r²SCAN": {"specific_resistance_fOhm_m2": 1.44, "conductance_per_fOhm_m2": 0.4611, "perfect_crystal's_ballistic_conductance_per_fOhm_m2": {"lower grain": 1.38, "upper grain": 1.37}, "percent_of_channels_reflected": {"lower grain": 66.5, "upper grain": 66.3}, "percent_that_must_reflect_for_want_of_a_channel_at_the_same_wavevector_of_this_cell": {"lower grain": 6.0, "upper grain": 6.0}, "specific_resistance_by_spin_fOhm_m2": {"up": 2.91, "down": 2.85}, "program's_estimate_of_the_k_sum's_error_in_the_conductance_percent": 0.6}, "PBEsol": {"specific_resistance_fOhm_m2": 1.27, "conductance_per_fOhm_m2": 0.501, "perfect_crystal's_ballistic_conductance_per_fOhm_m2": {"lower grain": 1.38, "upper grain": 1.37}, "percent_of_channels_reflected": {"lower grain": 63.6, "upper grain": 63.4}, "percent_that_must_reflect_for_want_of_a_channel_at_the_same_wavevector_of_this_cell": {"lower grain": 6.0, "upper grain": 6.0}, "specific_resistance_by_spin_fOhm_m2": {"up": 2.53, "down": 2.53}, "program's_estimate_of_the_k_sum's_error_in_the_conductance_percent": 0.5}, "LDA": {"specific_resistance_fOhm_m2": 1.26, "conductance_per_fOhm_m2": 0.5033, "perfect_crystal's_ballistic_conductance_per_fOhm_m2": {"lower grain": 1.38, "upper grain": 1.37}, "percent_of_channels_reflected": {"lower grain": 63.5, "upper grain": 63.2}, "percent_that_must_reflect_for_want_of_a_channel_at_the_same_wavevector_of_this_cell": {"lower grain": 7.0, "upper grain": 6.0}, "specific_resistance_by_spin_fOhm_m2": {"up": 2.52, "down": 2.52}, "program's_estimate_of_the_k_sum's_error_in_the_conductance_percent": 0.5}}, "range_across_methods_as_percent_of_their_mean": 13.7, "resistivity_that_one_such_boundary_across_a_line_every_10_nm_would_add_uOhm_cm": {"r²SCAN": 14.4, "PBEsol": 12.7, "LDA": 12.6}, "copper_calculated_likewise": {"boundary": "Σ5 (210)[001] symmetric tilt boundary", "specific_resistance_fOhm_m2": {"r²SCAN": 0.142, "PBEsol": 0.14, "LAK": 0.146}, "this_boundary's_over_that": {"r²SCAN": 10, "PBEsol": 9.1}}, "the_boundary": {"about": "In r²SCAN, for the clean boundary in the periodic bicrystal. A bond joins unlike atoms within 3.23 Å. An atom is disturbed if its neighbours lie, as a root mean square, over a tenth of the shortest bond from their places in either grain.", "lattice_constants_A": [2.983, 2.983, 2.983], "energy_J_m2": 1.738, "excess_volume_A3_per_A2": 0.34, "repeat's_area_A2": 65.4, "the_boundary's_plane_is": "no mirror or glide plane", "disturbed_atoms_per_nm2": 36.7, "net_bonds_missing_per_nm2": 18.4, "shortest_distances_A": {"bicrystal": {"Al–Al": 2.49, "Al–Ru": 2.31, "Ru–Ru": 2.48}, "bulk": {"Al–Al": 2.98, "Al–Ru": 2.58, "Ru–Ru": 2.98}}}, "its_electrons": {"method": "r²SCAN", "percent_reflected_at_0.15_eV_below_the_Fermi_level_at_it_and_0.15_eV_above": [64, 66, 68], "least_and_most_Bader_charge_e": {"between_the_crystals": {"Al": [1.7, 2.13], "Ru": [-2.64, -0.84]}, "in_the_lower_crystal": {"Al": 2.12, "Ru": -2.13}}, "least_and_most_moment_muB": {"Al": [0.0, 0.01], "Ru": [-0.02, 0.52]}}, "structure": {"repeat_in_the_plane_A": [[4.2186, 0.0, 0.0], [0.0, 15.5003, 0.0]], "lower_crystal": {"fills_the_heights_below_A": 3.441, "vectors_A": [[4.2186, 0.0, 0.0], [0.0, 15.5003, 0.0], [-2.1093, 6.3149, 0.4059]], "atoms_A": [["Ru", 3.164, 12.343, 6.08], ["Al", 3.164, 11.482, 8.515]]}, "atoms_between_A": [["Al", 3.164, 13.196, 3.64], ["Ru", 3.164, 5.465, 3.636], ["Al", 1.055, 4.032, 4.037], ["Ru", 1.055, 11.76, 4.059], ["Al", 3.164, 10.321, 4.474], ["Ru", 3.164, 2.592, 4.446], ["Al", 1.055, 1.154, 4.844], ["Ru", 1.055, 8.902, 4.875], ["Al", 3.164, 7.472, 5.289], ["Ru", 3.164, 15.203, 5.254], ["Al", 1.055, 13.763, 5.679], ["Ru", 1.055, 6.046, 5.681], ["Al", 3.164, 4.632, 6.054], ["Ru", 3.164, 12.335, 6.081], ["Ru", 1.055, 3.177, 6.454], ["Al", 1.055, 10.896, 6.524], ["Al", 3.164, 1.722, 6.858], ["Ru", 3.164, 9.471, 6.932], ["Ru", 1.055, 0.288, 7.253], ["Al", 1.055, 8.052, 7.331], ["Al", 3.164, 14.337, 7.696], ["Ru", 3.164, 6.624, 7.744], ["Al", 1.055, 5.189, 8.132], ["Ru", 1.055, 12.912, 8.117], ["Ru", 3.164, 3.758, 8.432], ["Al", 3.164, 11.479, 8.53], ["Al", 1.055, 2.28, 8.852], ["Ru", 1.055, 10.048, 8.991], ["Ru", 3.164, 0.86, 9.274], ["Al", 3.164, 8.601, 9.44], ["Al", 1.055, 14.966, 9.653], ["Ru", 1.055, 7.192, 9.784], ["Al", 3.164, 5.714, 10.169], ["Ru", 3.164, 13.473, 10.153], ["Ru", 1.055, 4.211, 10.53], ["Al", 1.055, 12.049, 10.595], ["Al", 3.164, 2.915, 10.709], ["Ru", 3.164, 10.659, 11.017], ["Al", 1.055, 9.169, 11.39], ["Ru", 1.055, 1.471, 11.446], ["Al", 3.164, 15.472, 11.666], ["Al", 1.055, 6.139, 11.942], ["Ru", 1.055, 14.135, 12.041], ["Ru", 3.164, 7.63, 12.141], ["Al", 3.164, 12.695, 12.641], ["Ru", 3.164, 4.74, 12.783], ["Ru", 3.164, 2.147, 13.001], ["Al", 3.164, 9.873, 13.198], ["Ru", 1.055, 11.392, 13.599], ["Al", 1.055, 3.827, 13.971], ["Ru", 1.055, 1.205, 14.045], ["Ru", 1.055, 6.391, 14.233], ["Al", 1.055, 8.846, 14.242], ["Al", 1.055, 14.049, 14.362], ["Ru", 3.164, 8.09, 15.238], ["Ru", 3.164, 13.159, 15.245], ["Al", 3.164, 5.504, 15.335], ["Ru", 3.164, 2.928, 15.352], ["Al", 3.164, 0.324, 15.383], ["Al", 3.164, 10.709, 15.542], ["Ru", 1.055, 4.63, 16.524], ["Ru", 1.055, 9.849, 16.551], ["Ru", 1.055, 14.996, 16.558], ["Al", 1.055, 12.4, 16.58], ["Al", 1.055, 2.08, 16.586], ["Al", 1.055, 7.261, 16.613], ["Ru", 3.164, 6.414, 17.777], ["Al", 3.164, 8.981, 17.768], ["Al", 3.164, 14.15, 17.771], ["Ru", 3.164, 1.245, 17.781], ["Al", 3.164, 3.841, 17.816], ["Ru", 3.164, 11.588, 17.827], ["Al", 1.055, 5.54, 18.977], ["Al", 1.055, 0.382, 18.999], ["Ru", 1.055, 13.302, 19.013], ["Ru", 1.055, 8.137, 19.006], ["Ru", 1.055, 2.967, 19.012], ["Al", 1.055, 10.711, 19.007], ["Ru", 3.164, 15.024, 20.224], ["Al", 3.164, 12.442, 20.242], ["Ru", 3.164, 9.853, 20.224], ["Al", 3.164, 7.272, 20.215], ["Ru", 3.164, 4.696, 20.229], ["Al", 3.164, 2.104, 20.221], ["Ru", 1.055, 1.235, 21.442], ["Al", 1.055, 14.153, 21.443], ["Ru", 1.055, 11.566, 21.449], ["Al", 1.055, 8.985, 21.442], ["Ru", 1.055, 6.399, 21.433], ["Al", 1.055, 3.819, 21.443]], "upper_crystal": {"fills_the_heights_above_A": 22.052, "vectors_A": [[-4.2186, 0.0, 0.0], [0.0, -5.1668, 0.0], [2.1093, 1.7223, 1.2178]], "atoms_A": [["Ru", 1.055, 13.288, 19.008], ["Al", 1.055, 10.705, 19.008]]}}, "notes_on_the_results": {"doubts": ["In PBEsol and LDA: the program warned of lost moment."]}, "run_times": ["r²SCAN relaxation between two leads, in our DFT code (160 atoms): 730 s on 32 vCPUs (AMD EPYC).", "r²SCAN transmission in our DFT code (236 atoms): 540 s on one H100.", "PBEsol transmission in our DFT code (236 atoms): 432 s on one H100.", "LDA transmission in our DFT code (236 atoms): 318 s on one H100."]}